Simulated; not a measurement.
{"series": "Y in conducting nitrides, between the sites", "what_changes": "the host", "about": "These values are gathered from the members' own records, and the series may have further members that aren't given here. A pair of members is compared in the methods that have both. The methods disagree on it if two put it in opposite orders, each by more than any stated margin, and it's otherwise too close to tell if one is within that margin. Signs are counted likewise. A percentage is null where the mean size is within the margin. Agreement between methods doesn't show that they're right.", "quantities": [{"quantity": "the solution energy from the guest's element, in eV", "methods_and_checks": ["Calculated in the DFT code at 0 K, at r²SCAN's structures, which began from a learned potential's search. The other methods are single points. These solution energies haven't been checked against measurements."], "members": [{"member": "Ta₄N₅", "r²SCAN": 0.09, "PBEsol": -0.29, "RPBE": 0.36, "optB86b-vdW": -0.3}, {"member": "Ta₅N₆", "note": "Its own record lists a doubt.", "r²SCAN": -0.05, "PBEsol": -0.27, "RPBE": 0.3, "optB86b-vdW": -0.35}, {"member": "NbO-type WN", "r²SCAN": 0.7, "PBEsol": 0.04, "RPBE": 0.69, "optB86b-vdW": 0.06}], "agreement": {"margin": 0.05, "all methods": {"on_each_member's_sign": {"agree": 0, "disagree": 2, "too_close_to_tell": 1}, "on_each_pair's_order": {"agree": 2, "disagree": 0, "too_close_to_tell": 1}}, "PBEsol against r²SCAN": {"on_each_member's_sign": {"agree": 0, "disagree": 1, "too_close_to_tell": 2}, "on_each_pair's_order": {"agree": 2, "disagree": 0, "too_close_to_tell": 1}, "mean_difference": -0.42, "mean_absolute_difference_as_percent_of_the_mean_size": 150.0, "mean_absolute_difference_in_changes_between_members_as_percent_of_their_mean_size": 58.7}, "RPBE against r²SCAN": {"on_each_member's_sign": {"agree": 2, "disagree": 0, "too_close_to_tell": 1}, "on_each_pair's_order": {"agree": 3, "disagree": 0}, "mean_difference": 0.203, "mean_absolute_difference_as_percent_of_the_mean_size": 75.0, "mean_absolute_difference_in_changes_between_members_as_percent_of_their_mean_size": 48.0}, "optB86b-vdW against r²SCAN": {"on_each_member's_sign": {"agree": 1, "disagree": 1, "too_close_to_tell": 1}, "on_each_pair's_order": {"agree": 2, "disagree": 0, "too_close_to_tell": 1}, "mean_difference": -0.443, "mean_absolute_difference_as_percent_of_the_mean_size": 158.3, "mean_absolute_difference_in_changes_between_members_as_percent_of_their_mean_size": 45.3}}}, {"quantity": "the migration barrier as an interstitial, along the easiest direction, in eV", "methods_and_checks": ["Calculated in the DFT code at 0 K, at r²SCAN's structures, which began from a learned potential's search. The other methods are single points. Interstitials' barriers in compounds haven't been checked against measurements."]}]}